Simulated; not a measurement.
{"formula": "PdPt2Bi2", "space_group": "R-3m", "property": "electric field gradients and quadrupole couplings", "method": {"name": "r²SCAN", "program": "our DFT code", "known_error": "These runs use's own PAW data, which differ from the ground state's."}, "notes": ["Spin–orbit coupling is left out, which can move the gradients at and beside Pt and Bi. In our tests it moved some heavy elements' by next to nothing, and Bi's in Bi₂Se₃ by over half.", "We haven't compared a gradient at Pt with measurement, so the known error doesn't cover it."], "caution": "Some of these results are doubtful; see the notes after them.", "structure": {"cell": {"a": 4.199, "c": 21}, "sites": [["Pd", "3a", 0, 0, 0], ["Pt", "6c", 0, 0, 0.1352], ["Bi", "6c", 0, 0, 0.4081]], "relaxed_in": "r²SCAN", "starting_structure": "a calculated one from the Alexandria database"}, "values": {"sites": {"Pd": {"Vzz_1e21_V_per_m2": -7.7, "asymmetry": 0.0, "isotope": "105Pd", "quadrupole_coupling_size_MHz": 123, "highest_NQR_line_MHz": 36.9}, "Pt": {"Vzz_1e21_V_per_m2": -4.52, "asymmetry": 0.0}, "Bi": {"Vzz_1e21_V_per_m2": 14.6, "asymmetry": 0.0, "Vzz_axis": "along c", "isotope": "209Bi", "quadrupole_coupling_size_MHz": 149, "highest_NQR_line_MHz": 24.8}}}, "ground_state": {"method": "r²SCAN", "program": "our DFT code", "energy_above_hull_meV_per_atom": 14, "magnetic_order": "none"}, "notes_on_the_results": {"notes": ["The gradients are for atoms at rest. Vzz is the tensor's principal value of largest size. A coupling is the size of eQVzz/h, for the isotope's tabulated quadrupole moment Q (Stone, IAEA, INDC(NDS)-0833, 2021, and for Bi arXiv:2503.19488).", "By Löwdin's projections in our DFT code, Bi's p orbital along the axis of Vzz holds 1.02 electrons, and the two across it 1.05 each on average. These counts move charge from anions to cations, so they compare only between sites with like neighbours, and to about 0.03 electron. In our tests an imbalance of under 0.2 electron followed the gradient poorly.", "The gradient at Pd and Pt is what is left of large parts that cancel. In our repeats of gradients over 0.3 × 10²¹ V/m² that passed our other checks, our DFT code's and VASP's sizes differed by over a quarter at 3 of 36 sites of Pd.", "At Pd and Pt, a coarser mesh of k-points may change the gradient by up to a quarter, or by 0.04 × 10²¹ V/m² where it is small."]}, "run_times": {"this_property": ["Our DFT code, r²SCAN single point with electric field gradients (5 atoms, 4,000 k-points): 90 s on 4 vCPUs (Intel Xeon).", "Our DFT code, r²SCAN single point with electric field gradients on a coarser k-mesh as a check (5 atoms, 2,025 k-points): 75 s on 4 vCPUs (Intel Xeon).", "Our DFT code, r²SCAN single point (5 atoms, 864 k-points): 14 s on 4 vCPUs (AMD EPYC).", "Together these used 12 vCPU-minutes."]}}